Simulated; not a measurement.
{"formula": "KLiSnF6", "space_group": "P-31c", "property": "relaxed structure and formation energy", "method": {"name": "r²SCAN", "program": "dft", "known_error": "On oxides and halides in our tests, it missed measured formation enthalpies by 0.07 eV per atom and volumes by 1% on average. Its competing phases and elements may have used any of our builds. Put on one zero, their energies agreed within 0.13 meV per atom in nine of ten, but about one magnetic run in fifty ended in another state."}, "notes": ["A learned potential took the relaxation's first steps, and DFT finished it. No distortion of lower symmetry was looked for, except any that an order of spins or orbitals brings, so the crystal may be unstable against one.", "The values with spin–orbit coupling rest on a further run, with no atom moved. All the others leave it out.", "The hull is built from a list of measured and predicted phases of these elements, in the same method. Most of those were relaxed by a learned potential and then loosely by DFT, which in a few left the potential's cell as it was.", "The formation energy is relative to bcc K, bcc Li, grey Sn and F₂ molecules.", "Our list of phases has no other structure of this formula, so none was compared.", "The gap of a halide in r²SCAN is typically 25 to 35% too narrow, by our tests."], "values": {"formation_energy_eV_per_atom": -2.976, "energy_above_hull_meV_per_atom": 14, "cohesive_energy_eV_per_atom": 4.19, "band_gap_eV": 6.62, "gap_is_direct": false, "least_direct_gap_eV": 6.65, "density_g_per_cm3": 3.29, "volume_Å3_per_atom": 15.62, "magnetic_order": "none", "formation_energy_with_spin_orbit_eV_per_atom": -2.973, "band_gap_with_spin_orbit_eV": 6.62, "least_direct_gap_with_spin_orbit_eV": 6.64, "dimensions_of_bonding": 3, "is_polar": false, "nearest_neighbours_Å": {"Sn–F": 1.98, "Li–F": 2.04, "K–F": 2.66}, "neighbours": {"K": "6 F at 2.66 Å [KF₆ octahedron, angles 80 to 100°]", "Li": "6 F at 2.04 Å [LiF₆ octahedron, angles 79 to 95°]", "Sn": "6 F at 1.98 Å [SnF₆ octahedron, angles 82 to 95°]", "F": "1 Sn at 1.98 Å, 1 Li at 2.04 Å and 1 K at 2.66 Å"}, "shortest_distances_of_other_pairs_Å": {"Li–Sn": 3.07}, "lowest_mixture_of_other_formulas": [{"formula": "K2SnF6", "space_group": "P-3m1", "share_of_atoms": 0.5, "formation_energy_eV_per_atom": -2.989, "structure_is_from": "the Materials Project"}, {"formula": "Li2SnF6", "space_group": "P-31m", "share_of_atoms": 0.5, "formation_energy_eV_per_atom": -2.991, "structure_is_from": "the Materials Project"}], "energy_above_that_mixture_meV_per_atom": 14}, "structure": {"cell": {"a": 5.313, "c": 11.498}, "sites": [["K", "2b", 0, 0, 0], ["Li", "2c", "1/3", "2/3", 0.25], ["Sn", "2d", "2/3", "1/3", 0.25], ["F", "12i", 0.0091, 0.3773, 0.6539]], "relaxed_in": "r²SCAN", "before_relaxation": {"source": "a calculated one from the Alexandria database", "space_group": "P-31c", "cell": {"a": 5.45, "c": 11.471}, "sites": [["K", "2b", 0, 0, 0], ["Li", "2c", "1/3", "2/3", 0.25], ["Sn", "2d", "2/3", "1/3", 0.25], ["F", "12i", 0.0113, 0.3811, 0.6522]]}}, "notes_on_the_results": {"notes": ["Through its 6 F, Li shares edges with 3 Sn. Through its 6 F, Sn shares edges with 3 Li. That count leaves out K.", "The relaxed crystal is itself among the listed phases, one from Alexandria.", "No moments survive from a start with parallel spins.", "The band gap is indirect, from M to Γ. The least direct gap lies at Γ."]}, "run_times": {"relaxation_and_ground_state": ["The learned potential PET-MAD, first guess at the structure, which DFT may not use (18 atoms): 13 s on 4 vCPUs (Intel Xeon).", "r²SCAN single point, 3 runs (18 atoms): from 7 s (32 k-points) to 40 s (196 k-points) on 4 vCPUs, summing to 62 s.", "r²SCAN relaxation (18 atoms, 48 k-points, 5 steps): 14 s on 4 vCPUs (Intel Xeon).", "r²SCAN single point with band energies, 2 runs (18 atoms, 48 k-points): 9 s (bands at 21 k-points) and 13 s (bands at 36 k-points) on 4 vCPUs (AMD EPYC).", "r²SCAN+SOC single point with band energies (18 atoms, 32 k-points, bands at 9 k-points): 8 s on 16 vCPUs (AMD EPYC).", "Together these used 9.5 vCPU-minutes."]}}